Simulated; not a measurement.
{"formula": "Sr2LaZn", "space_group": "P4mm", "property": "Bader charges", "method": {"name": "r²SCAN, with Bader's analysis of the density", "program": "our DFT code", "known_error": "In our tests on over 100 crystals, our DFT code's and VASP's mean charges of an element differed by 0.01 e in the median, and by about 0.3 e at most, in perchlorates, where our DFT code's match a calculation with all the electrons."}, "notes": ["Sites are numbered by element in the order of the structure's list, and are given only where an element's atoms differ by 0.05 e or more.", "A Bader charge is not an oxidation state: in a salt it's usually smaller, and in an alloy it also counts how the atoms share the space.", "Our own script averages the atoms' charges, and gives any maximum of the density on a bond between two like atoms of a non-metal or metalloid to those atoms.", "The remaining notes are on the crystal's structure and ground state.", "r²SCAN can give a metal moments that are too large, or that the real one lacks, and can choose the wrong order."], "caution": "Some of these results are doubtful; see the notes after them.", "values": {"mean_charges_e": null}, "structure": {"cell": {"a": 3.923, "c": 10.222}, "sites": [["Sr", "1a", 0, 0, 0], ["Sr", "1b", 0.5, 0.5, 0.3426], ["La", "1a", 0, 0, 0.6497], ["Zn", "1b", 0.5, 0.5, 0.8015]], "relaxed_in": "r²SCAN", "starting_structure": "a calculated one from the Alexandria database"}, "ground_state": {"method": "r²SCAN", "program": "our DFT code", "energy_above_hull_meV_per_atom": 57, "magnetic_order": "ferromagnetic"}, "notes_on_the_results": {"notes": ["A run for this analysis departs from the ground state's: a moment differs by 0.86 μB. So one of the two isn't converged, or they are in different states. For that reason its figures, which follow, don't count as the crystal's values.", "Bader charges, in e, as each element's mean: Sr +0.78, La +0.15 and Zn −1.72.", "Where an element's atoms differ, their charges by site are: Sr1 +0.84 and Sr2 +0.73.", "The atoms' regions have mean volumes, in Å³, of: Sr 34.8, La 46.1 and Zn 41.6."]}, "run_times": {"this_property": ["Our DFT code, r²SCAN single point with Bader charges, 2 runs (4 atoms, 1,352 k-points, spin-polarised): 2.4 to 2.7 min each on 4 vCPUs (AMD EPYC)."]}}